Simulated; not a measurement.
{"formula": "Au2InBi", "space_group": "Pm", "property": "Bader charges", "method": {"name": "r²SCAN, with Bader's analysis of the density", "program": "our DFT code", "known_error": "In our tests on over 100 crystals, our DFT code's and VASP's mean charges of an element differed by 0.01 e in the median, and by about 0.3 e at most, in perchlorates, where our DFT code's match a calculation with all the electrons."}, "notes": ["A Bader charge is not an oxidation state: in a salt it's usually smaller, and in an alloy it also counts how the atoms share the space.", "Our own script averages the atoms' charges, and gives any maximum of the density on a bond between two like atoms of a non-metal or metalloid to those atoms.", "Electrons between the atoms, as in an electride, count as an atom's unless the density has a maximum there.", "The values leave out spin–orbit coupling."], "caution": "The crystal's structure or ground state is in some doubt; see the notes after the results.", "structure": {"cell": {"a": 4.26, "b": 3.934, "c": 5.726, "beta": 105.59}, "sites": [["Au", "1a", 0, 0, 0], ["Au", "1b", 0.2973, 0.5, 0.3728], ["In", "1a", 0.8245, 0, 0.4739], ["Bi", "1b", 0.4723, 0.5, 0.8927]], "relaxed_in": "r²SCAN", "starting_structure": "a calculated one from the Alexandria database"}, "values": {"mean_charges_e": {"Au": -0.65, "In": 0.69, "Bi": 0.6}, "mean_basin_volumes_Å3": {"Au": 23.9, "In": 20.4, "Bi": 24.2}}, "ground_state": {"method": "r²SCAN", "program": "our DFT code", "energy_above_hull_meV_per_atom": 46, "magnetic_order": "none"}, "notes_on_the_results": {"notes": ["The remaining notes are on the crystal's structure and ground state.", "The crystal's relaxation moved far from the starting structure.", "The crystal lies 46 meV per atom above another structure of this formula, one built by analogy with a form of Au₂SnBi, in space group Pmmn."]}, "run_times": {"this_property": ["Our DFT code, r²SCAN single point with Bader charges (4 atoms, 2,288 k-points): 23 s on 16 vCPUs (AMD EPYC)."]}}